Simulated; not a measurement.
{"formula": "Cs4AgIBr2", "space_group": "P2/m", "property": "spin–orbit splittings at the band edges", "method": {"name": "r²SCAN with spin–orbit coupling", "program": "dft", "known_error": "In our tests on 11 semiconductors with no atom heavier than tellurium, r²SCAN's split-off energies were typically 5% under the measured ones (in Carrier and Wei, arXiv:cond-mat/0403409), while its gaps are usually too narrow, and its spin splittings have had only one test against measurement (Sakano et al., arXiv:1205.3005)."}, "notes": ["The bands, and so the gap, were made self-consistent with spin–orbit coupling, with no atom moved.", "The crystal has an inversion, which with time reversal keeps every level twofold, so no band's spins are split.", "Coordinates of k are in the reciprocal axes of the conventional cell.", "The remaining notes are on the crystal's structure and ground state.", "r²SCAN+rVV10 puts Cu's and Ag's filled d levels too high, so such a compound's gap is typically 1 to 2 eV too narrow, and can close."], "values": {"r²SCAN_gap_without_the_coupling_eV": 2.36, "r²SCAN_gap_with_the_coupling_eV": 2.36, "valence_top_at": "zone-boundary point k = (0, 0.5, 0.5)", "conduction_bottom_at": "zone-boundary point k = (0, 0, 0.5)", "valence_spin_splitting_meV": 0, "valence_spin_splitting_coefficient_α_eV_Å": 0, "conduction_spin_splitting_meV": 0, "conduction_spin_splitting_coefficient_α_eV_Å": 0}, "structure": {"cell": {"a": 9.063, "b": 5.213, "c": 9.088, "beta": 109.25}, "sites": [["Cs", "2m", 0.2415, 0, 0.7343], ["Cs", "2n", 0.252, 0.5, 0.264], ["Ag", "1a", 0, 0, 0], ["I", "1e", 0.5, 0.5, 0], ["Br", "1f", 0, 0.5, 0.5], ["Br", "1g", 0.5, 0, 0.5]], "relaxed_in": "r²SCAN+rVV10", "starting_structure": "a calculated one from the Alexandria database"}, "ground_state": {"method": "r²SCAN+rVV10", "program": "dft", "energy_above_hull_meV_per_atom": 97, "magnetic_order": "none"}, "notes_on_the_results": {"notes": ["Without the coupling, neither edge is a threefold level that lies clear of the other bands, so no split-off energy is given."]}, "run_times": {"this_property": ["r²SCAN single point, 2 runs (8 atoms): 12 s (32 k-points) and 24 s (96 k-points) on 4 vCPUs (Intel Xeon).", "r²SCAN single point with band energies (8 atoms, 32 k-points, bands at 77 k-points): 12 s on 16 vCPUs (Intel Xeon).", "r²SCAN single point with band energies (8 atoms, 32 k-points, bands at 61 k-points): 27 s on 4 vCPUs (Intel Xeon).", "r²SCAN+SOC single point with band energies (8 atoms, 32 k-points, with a search for the band edges over many further k-points): 9 s on 16 vCPUs (Intel Xeon).", "Together these used 9.8 vCPU-minutes."]}}